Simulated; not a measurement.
{"formula": "CaWO4", "space_group": "I4_1/a", "property": "a calculation that gave no result", "of": {"calculation": "a search for hops in a learned potential", "settings": {"ion": "O", "by": "interstitial"}}, "method": {"name": "a search for hops in a learned potential, for the crystal as relaxed in r²SCAN", "program": "UPET 0.3.1, and the DFT code"}, "notes": ["The remaining notes are on the crystal's structure and ground state.", "In a wide-gap oxide of Ti, V, Nb, Ta, Mo or W, the gap in r²SCAN is typically 0 to 15% below the measured edge of absorption, by our tests."], "structure": {"origin_choice": 2, "cell": {"a": 5.243, "c": 11.342}, "sites": [["Ca", "4a", 0, 0.25, 0.125], ["W", "4b", 0, 0.25, 0.625], ["O", "16f", 0.1533, 0.0086, 0.711]], "relaxed_in": "r²SCAN", "starting_structure": "a measured one from the Crystallography Open Database"}, "ground_state": {"method": "r²SCAN", "program": "dft", "energy_above_hull_meV_per_atom": 0, "magnetic_order": "none"}, "notes_on_the_results": {"notes": ["No barrier is given for interstitial O, since the learned potential PET-MAD lets the extra O bond to another, as a neutral atom would and an ion wouldn't, so it may have missed the ion's own hops. So DFT had no sound path to calculate. The search ran in the learned potential PET-MAD, in a supercell of 96 atoms that repeats every 10.5 Å, with the crystal's lattice held. The interstitial and its saddles were then relaxed again in a cell of 192 atoms (13.6 Å), whose energies are given. The potential has no notion of charge. The interstitial can rest in several forms. Form A is at (0.14, 0.39, 0.48), with 1 W at 1.98 Å and 1 O at 1.48 Å. Form B, which is 0.24 eV higher, is at (0.14, 0.04, 0.45), with 1 W at 1.97 Å and 1 O at 1.48 Å. Form C, which is 0.63 eV higher, is at (0.09, 0.33, 0.31), with 1 O at 1.44 Å. Energies are counted from the interstitial's lowest form. The interstitial's lowest hops are one from form A to form B, in which 2 atoms move together, by 3.00 and 0.87 Å, with its saddle at 0.30 eV; one from form B to form B, in which 2 atoms move, but not in step, by 2.89 and 0.87 Å, at 0.43 eV; one from form A to form B, in which 2 atoms move together, by 0.87 and 0.87 Å, at 0.45 eV; one from form B to form C, in which 2 atoms move, but not in step, by 1.02 and 0.87 Å, at 0.63 eV; one from form B to form C, in which 2 atoms move together, by 2.30 and 1.02 Å, at 0.78 eV. Of 40 candidate hops, 15 were followed to a saddle. The search dropped 10 of the 40 beforehand, for lying over about 5 eV halfway or for sliding to another resting place. As the potential relaxes them, without DFT, the hops that it followed to a saddle cross the crystal along c at 0.43 eV. That figure doesn't count as a value. Every barrier, place, length and energy here, but the perfect crystal's, comes from structures that the learned potential relaxed and DFT didn't. In the supercell the potential has 0.43 eV for the saddle that limits its own easiest path, and on the same structures, with no atom moved, a second potential, PET-OMat, has 0.47 eV.", "The remaining notes are on the crystal's structure and ground state.", "An estimate puts this formula's other structure higher. It rests on a stored DFT result in the DFT code's r²SCAN+rVV10, shifted by a fit to the scale of the DFT code's r²SCAN. Only the shift depends on a structure that a learned potential relaxed."]}, "run_times": {"this_calculation": ["The learned potential PET-MAD, relaxations and nudged elastic bands for an interstitial's hops, then single points of the smaller cell in PET-OMat (97 atoms, at least 15 paths, minima and saddles relaxed again with 193 atoms): 4.7 h on 16 vCPUs (AMD EPYC)."]}}